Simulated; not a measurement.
{"formula": "Na14Cd2O9", "space_group": "P-3", "property": "relaxed structure and formation energy", "method": {"name": "r²SCAN", "program": "dft", "known_error": "On oxides and halides in our tests, it missed measured formation enthalpies by 0.07 eV per atom and volumes by 1% on average. Its competing phases and elements may have used any of our builds. Put on one zero, their energies agreed within 0.13 meV per atom in nine of ten, but about one magnetic run in fifty ended in another state."}, "notes": ["A learned potential took the relaxation's first steps, and DFT finished it. No distortion of lower symmetry was looked for, except any that an order of spins or orbitals brings, so the crystal may be unstable against one.", "The hull is built from a list of measured and predicted phases of these elements, in the same method. Most of those were relaxed by a learned potential and then loosely by DFT, which in a few left the potential's cell as it was.", "A label such as Na1 counts that element's sites, in the structure's order.", "The formation energy is relative to bcc Na, hcp Cd and O₂ molecules.", "Our list of phases has no other structure of this formula, so none was compared.", "The gap of an oxide of Zn, Cd, In or tetravalent Sn in r²SCAN is often half the real one."], "values": {"formation_energy_eV_per_atom": -1.365, "energy_above_hull_meV_per_atom": 2, "cohesive_energy_eV_per_atom": 3.08, "band_gap_eV": 1.97, "gap_is_direct": true, "least_direct_gap_eV": 1.97, "density_g_per_cm3": 3.12, "volume_Å3_per_atom": 14.7, "magnetic_order": "none", "dimensions_of_bonding": 3, "is_polar": false, "nearest_neighbours_Å": {"Cd–O": 2.2, "Na–O": 2.27}, "neighbours": {"Na1 and Na3": "4 O at 2.27 to 2.45 Å [NaO₄, with angles of 96 to 133°]", "Na2": "4 O at 2.30 to 2.52 Å [NaO₄ tetrahedron, angles 95 to 129°]", "Cd": "4 O (1 at 2.20 and 3 at 2.22 Å) [CdO₄ tetrahedron]", "O1": "8 Na (2 at 2.38 and 6 at 2.44 Å)", "O2 and O3": "1 Cd at 2.20 to 2.22 Å and 6 Na at 2.27 to 2.52 Å"}, "shortest_distances_of_other_pairs_Å": {"Na–Na": 2.74, "Na–Cd": 2.89}, "lowest_mixture_of_other_formulas": [{"formula": "Na6CdO4", "space_group": "P4_2/nmc", "share_of_atoms": 0.88, "formation_energy_eV_per_atom": -1.37, "structure_is_from": "Alexandria"}, {"formula": "Na2O", "space_group": "Fm-3m", "share_of_atoms": 0.12, "formation_energy_eV_per_atom": -1.356, "structure_is_from": "the Materials Project"}], "energy_above_that_mixture_meV_per_atom": 2}, "structure": {"cell": {"a": 6.728, "c": 9.374}, "sites": [["Na", "2c", 0, 0, 0.2539], ["Na", "6g", 0.0411, 0.3583, 0.0922], ["Na", "6g", 0.0609, 0.6867, 0.4094], ["Cd", "2d", "1/3", "2/3", 0.7403], ["O", "1a", 0, 0, 0], ["O", "2d", "1/3", "2/3", 0.9753], ["O", "6g", 0.0388, 0.6947, 0.6598]], "relaxed_in": "r²SCAN", "before_relaxation": {"source": "a calculated one from the Materials Project", "space_group": "P-3", "cell": {"a": 6.719, "c": 9.359}, "sites": [["Na", "2c", 0, 0, 0.2528], ["Na", "6g", 0.0404, 0.3584, 0.0922], ["Na", "6g", 0.0614, 0.6872, 0.4097], ["Cd", "2d", "1/3", "2/3", 0.7398], ["O", "1a", 0, 0, 0], ["O", "2d", "1/3", "2/3", 0.9762], ["O", "6g", 0.0376, 0.6949, 0.6595]]}}, "notes_on_the_results": {"notes": ["Through its 4 O, Na1 shares edges with 6 Na, and corners with 10 Na (Na–O–Na 111 to 180°) and 3 Cd. Through its 4 O, Na2 shares edges with 4 Na and 1 Cd, and corners with 14 Na (Na–O–Na 97 to 180°) and 1 Cd. Through its 4 O, Na3 shares edges with 4 Na and 1 Cd, and corners with 12 Na (Na–O–Na 90 to 170°) and 2 Cd. Through its 4 O, Cd shares edges with 6 Na, and corners with 12 Na.", "The relaxed crystal is itself among the listed phases, one from the Materials Project, and the Materials Project or the COD lists a sample in its space group.", "No moments survive from a start with parallel spins.", "The band gap is direct, at Γ."]}, "run_times": {"relaxation_and_ground_state": ["r²SCAN single point (25 atoms, 24 k-points, spin-polarised): 18 s on 4 vCPUs (AMD EPYC).", "r²SCAN single point (25 atoms, 150 k-points): 10 s on 16 vCPUs (AMD EPYC).", "r²SCAN relaxation (25 atoms, 24 k-points, 5 steps): 10 s on 16 vCPUs (AMD EPYC).", "r²SCAN single point with band energies (25 atoms, 24 k-points, bands at 30 k-points): 10 s on 16 vCPUs (AMD EPYC).", "r²SCAN single point with band energies (25 atoms, 24 k-points, bands at 3 k-points): 13 s on 4 vCPUs (AMD EPYC).", "Together these used 10 vCPU-minutes."]}}